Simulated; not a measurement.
{"formula": "UAl3", "space_group": "Pm-3m", "property": "relaxed structure and ground state", "method": {"name": "PBE0", "program": "dft", "in_general": "The crystal is relaxed with density functional theory in a plane-wave PAW code, using PBE0, a hybrid functional with a quarter of exact exchange, with spin. DFT starts from a learned potential's guess (PET-MAD or PET-OMat) where that lies near the starting structure, and from the starting structure too where the guess goes far. A few collinear magnetic orders are tried wherever a moment survives, and the relaxation keeps the starting symmetry unless such an order lowers it. All this is at 0 K, for perfectly ordered crystals, without zero-point energy, spin–orbit coupling, a Hubbard U or long-range dispersion forces. Here r²SCAN relaxes each crystal first and searches its magnetic orders. PBE0 then relaxes it again on a coarser k-mesh, and its energy is corrected to the usual mesh by the change that r²SCAN shows between the two. In HSE06, where we tested it, that leaves an error of about 2 meV per atom in an insulator, and up to 20 in a metal. Where both functionals give a crystal no moments and a gap of over 0.15 eV, and r²SCAN shows that the coarser mesh displaces its structure, that is corrected in the same way.", "caveats": ["Elemental U has several states of the f electrons in PBE0, and we haven't checked that the lowest is found. So a formation energy is less sure than usual.", "The moments on uranium are the spins alone, without the orbital moment, which opposes the spin and is usually as large or larger. The real moments on uranium, and their order, may be quite different, and in many such metals they vanish."]}, "notes": ["The moments on uranium are the spins alone, without the orbital moment, which opposes the spin and is usually as large or larger. The real moments on uranium, and their order, may be quite different, and in many such metals they vanish.", "Uranium has no stable isotope, so this crystal is radioactive.", "PBE0 began from r²SCAN's result, and ran on a coarser k-mesh. Its energy is corrected to the usual mesh by the change that r²SCAN shows between the two, which in a metal leaves it uncertain by 5 to 20 meV per atom.", "Elemental U has several states of the f electrons in PBE0, and we haven't checked that the lowest is found. So a formation energy is less sure than usual."], "values": {"volume_Å3_per_atom": 19.71, "density_g_per_cm3": 6.72, "formation_energy_eV_per_atom": -0.523, "band_gap_eV": 0.0, "magnetic_order": "antiferromagnetic", "net_spin_moment_μB_per_formula_unit": 0.0, "largest_atomic_spin_moment_μB": 2.42}, "structure": {"cell": {"a": 4.288}, "sites": [["U", "1a", 0, 0, 0], ["Al", "3c", 0, 0.5, 0.5]], "relaxed_in": "PBE0", "starting_structure": "a calculated one from the Materials Project", "before_relaxation": {"space_group": "Pm-3m", "cell": {"a": 4.28}, "sites": [["U", "1a", 0, 0, 0], ["Al", "3c", 0, 0.5, 0.5]]}}, "notes_on_the_results": {"notes": ["Relaxed UAl₃: space group Pm-3m, 4 atoms in the primitive cell, 19.71 Å³ per atom, 6.72 g/cm³", "Neighbours: U has 12 Al at 3.03 Å [cuboctahedron]. Al has 4 U at 3.03 Å and 8 Al at 3.03 Å [cuboctahedron].", "Formation energy: −0.523 eV per atom, from α-U (space group Cmcm) and fcc Al (space group Fm-3m).", "Magnetism: antiferromagnetic, with no net moment. Spins are opposed in all of the U–U pairs at 4.29 Å and in none at 6.06 Å. The spins form alternating (111) layers, 2.5 Å apart. The moments within atomic spheres, whose radii are about 0.4 of each atom's shortest bond and so grow with it, are U ±2.42 μB. r²SCAN searched the magnetic orders from five collinear starts, and its best with opposed spins was then relaxed in PBE0, as were parallel spins. In PBE0 it lies 123 meV per U below them, give or take 80 on these k-meshes. In r²SCAN itself, the best order with opposed spins lies 150 meV per U below parallel spins.", "r²SCAN had relaxed the crystal to 19.71 Å³ per atom.", "Band gap (PBE0): none, so it is a metal."]}, "run_times": {"this_calculation": ["r²SCAN single point, 12 runs: from 3 s (4 atoms, 500 k-points, light settings) to 44 s (8 atoms, 8×8×8 k-mesh, spin-polarised) on 4 vCPUs, summing to 2.8 min.", "r²SCAN relaxation (4 atoms, 500 k-points, spin-polarised, 5 steps): 29 s on 4 vCPUs (Intel Xeon).", "r²SCAN relaxation (4 atoms, 2,916 k-points, spin-polarised, 4 steps): 19 s on 16 vCPUs (Intel Xeon).", "PBE0 single point, 4 runs (spin-polarised): from 34 s (4 atoms, 250 k-points) to 99 s (8 atoms, 5×5×5 k-mesh) on 16 vCPUs, summing to 3.6 min.", "PBEsol+U single point, 5 runs (spin-polarised): from 3 s (4 atoms, 32 k-points) to 9 s (8 atoms, 16 k-points) on 4 vCPUs (Intel Xeon), summing to 28 s.", "PBEsol+U search for the lowest filling of the orbitals, 2 runs (spin-polarised, light settings): 5 s (8 atoms, 16 k-points) and 16 s (4 atoms, 32 k-points) on 4 vCPUs (Intel Xeon).", "PBE0 relaxation, 2 runs (spin-polarised): 1.7 min (8 atoms, 5×5×5 k-mesh, 2 steps) and 6.0 min (4 atoms, 250 k-points, 4 steps) on 16 vCPUs (Intel Xeon).", "Together these used 3.4 vCPU-hours."]}}